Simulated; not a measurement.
{"what": "The passage of one Ni atom through monolayer 1H-WS₂ with two S vacancies, one in each face and as close as they can be.", "series": ["Metals through monolayer 1H-WS₂ with two S vacancies, one in each face and as close as they can be (the metal changes)", "Ni through openings in monolayer 1H-WS₂ (the opening changes)", "Ni through sheets with two chalcogen vacancies, one in each face and as close as they can be (the sheet changes)"], "method": "Plane-wave PAW DFT in our DFT code, with a smooth cutoff about 480 eV, Gaussian smearing of 0.01 eV, a dipole correction and a search for lower electronic states at each minimum and top. Structures, and every value that names no other method, are from r²SCAN+rVV10 on Γ alone, at its own lattice constant. The values of HSE06+rVV10, rev-vdW-DF2, RPBE are single points at those structures, and not their own minima or saddles. HSE06's rVV10 has our DFT code's own fitted damping. RPBE has no dispersion. Each value under energies includes the change that r²SCAN+rVV10 gave on a Γ-centred 3×3 k-mesh. The periodic cell is neutral, with one guest, and the sheet free-standing, with no substrate, metal film or field. Energies are static, with no zero-point or thermal terms, and with collinear spin and no spin–orbit coupling.", "search": "The learned potential PET-MAD-S 1.6 proposed the structures: it dropped the atom on up to ten spots of each face (or of one, where they're alike) and put it at 16 random places in the sheet, all within 2.4 Å of the defect's middle, and relaxed 14 ways through, of which 1 had its minima relaxed in DFT. The minima and tops given here were then relaxed in r²SCAN+rVV10, with every atom free and the cell fixed, the tops by a climbing elastic band. The atom was also dropped into the widest channel in r²SCAN+rVV10 itself. The path is the lowest over all those hops, which may be joined through copies by symmetry. Hops that looked far lower than the highest weren't climbed. No path was tried on which the atom stays behind in place of one of the sheet's, so a lower route may exist.", "lab_check": "The barriers are unchecked, as we found no measured one for a metal's passage through a known opening. Against related measurements, mostly on supported sheets or bulk crystals, r²SCAN+rVV10 missed two of our marks. Taking a top under the free atom's energy plus 0.3 eV as passable, it gave 4 of 5 reported outcomes (3 of them inferred with DFT's help), but not the only one that was blocked, Au at bilayer silica. For K on graphene it gave a binding 46% (0.46 eV) stronger, and a height just over 7% lower, than those on graphite, against marks of 25% and 7%. It met our marks on 6 bond lengths in graphene's holes (1.2% off on average; 4 are EXAFS fits of N-doped carbon powders) and on adatoms' sites and magnetism (5 of 6 right, but not Co's site).", "known_errors": "The search can miss a lower path or minimum. A second one, with other random starts and twice the effort, moved 5 of 58 random cases' barriers by over 0.1 eV: one down by 0.4 eV (53%), and four up by 8 to 14%. Another learned potential led DFT to a barrier over 0.1 eV lower in 2 of 27 (by 4 to 5%), and to such a deeper minimum in 1 of 28 (by 7% of its binding). Cells about twice as large moved 10 barriers by 0.05 eV on average (1.5% of their mean, but 45% of the smallest), and their binding energies by up to 7%, though the cases that depend most on the k-mesh weren't among them. In 4 cases VASP, on the same structures, differed by up to 0.02 eV in the barrier (at most 8%) and up to 0.13 eV in the binding energy (29% of that one).", "definitions": "A minimum counts if the guest has pulled none of the sheet's atoms from its place and lies within 3.2 Å of the defect's axis, or else only where no other was found. A landing is the lowest such one that an atom dropped from that side relaxed into, which can lie within the sheet, or at which the proposed paths stopped at over 2.1 Å from the middle on that side, if the way from there has the same top. A barrier is the path's top over that landing, so it leaves out the energy to get away again afterwards. The binding energy is the free atom's and the empty sheet's, less that of the deepest minimum that counts, which needn't lie on the path. A height is over the sheet's middle plane, as that lies about the atom. The solid metal is fcc Ni.", "empty_sheet": {"cell": "W27S52", "unstrained_lattice_constant_A": 3.17, "faces_are_alike": true, "widest_straight_channel_radius_to_the_nuclei_A": 1.73, "cell_moment_muB": {"r²SCAN+rVV10": 0.0, "HSE06+rVV10": 0.0, "rev-vdW-DF2": 0.0, "RPBE": 0.0}, "highest_filled_and_lowest_empty_level_from_the_upper_vacuum_eV": {"r²SCAN+rVV10": [-5.91, -4.51], "HSE06+rVV10": [-6.19, -4.34]}, "about": "This is the lowest form that was found from starts near the plain cut. One whose atoms have hopped to other sites could be lower.", "largest_move_as_the_opening_relaxed_A": 0.19}, "free_atom_moment_muB": {"r²SCAN+rVV10": 2.0, "HSE06+rVV10": 2.0, "rev-vdW-DF2": 2.0, "RPBE": 2.0}, "energies": {"barrier_from_above_eV": {"r²SCAN+rVV10": 2.7, "HSE06+rVV10": 3.06, "rev-vdW-DF2": 2.72, "RPBE": 3.04}, "binding_energy_eV": {"r²SCAN+rVV10": 3.97, "HSE06+rVV10": 3.26, "rev-vdW-DF2": 4.17, "RPBE": 3.36}, "top_over_the_free_atom_eV": {"r²SCAN+rVV10": -1.27, "HSE06+rVV10": -0.2, "rev-vdW-DF2": -1.45, "RPBE": -0.32}, "deepest_minimum_over_the_solid_metal_eV": {"r²SCAN+rVV10": 0.87}, "top_over_the_solid_metal_eV": {"r²SCAN+rVV10": 3.58}, "deepest_minimum_over_an_adatom_on_the_perfect_sheet_eV": {"r²SCAN+rVV10": -0.98, "HSE06+rVV10": -1.18, "rev-vdW-DF2": -1.01, "RPBE": -0.99}, "top_over_an_adatom_on_the_perfect_sheet_eV": {"r²SCAN+rVV10": 1.72, "HSE06+rVV10": 1.88, "rev-vdW-DF2": 1.71, "RPBE": 2.05}}, "agreement": {"barrier_from_above": "The 4 functionals span 0.36 eV (13% of r²SCAN+rVV10's value), and agree on the sign.", "binding_energy": "The 4 functionals span 0.91 eV (23% of r²SCAN+rVV10's value), and agree on the sign.", "top_over_the_free_atom": "The 4 functionals span 1.25 eV (98% of r²SCAN+rVV10's value), and agree on the sign."}, "rates": {"about": "log₁₀ of the passages a second of an atom at the upper landing, by Arrhenius's law with an assumed, and not calculated, attempt frequency of 10¹³ per second. It leaves out getting away on the far side, and the atom's leaving by easier ways.", "at_100_C": {"r²SCAN+rVV10": -23.5, "HSE06+rVV10": -28.3, "rev-vdW-DF2": -23.7, "RPBE": -28.1, "spread_in_decades": 4.9}, "at_400_C": {"r²SCAN+rVV10": -7.2, "HSE06+rVV10": -9.9, "rev-vdW-DF2": -7.4, "RPBE": -9.8, "spread_in_decades": 2.7}}, "landing_from_above": {"height_A": 1.8, "nearest_neighbours_A": {"W": [2.47, 2.47, 2.47]}, "guest_hirshfeld_moment_muB": 0.0, "guest_bader_charge_e": -0.02, "largest_move_of_a_sheet_atom_A": 0.06, "cell_moment_muB": {"r²SCAN+rVV10": 0.0, "HSE06+rVV10": 0.0, "rev-vdW-DF2": 0.0, "RPBE": 0.0}, "highest_filled_and_lowest_empty_level_from_the_upper_vacuum_eV": {"r²SCAN+rVV10": [-5.68, -4.29], "HSE06+rVV10": [-6.03, -4.1]}}, "top_of_the_path": {"height_A": -0.68, "nearest_neighbours_A": {"W": [2.2, 2.2, 2.2]}, "guest_hirshfeld_moment_muB": 0.0, "guest_bader_charge_e": -0.59, "sheet_bonds_opened": ["W–W from 2.84 to 3.63 Å", "W–W from 2.84 to 3.63 Å", "W–W from 2.84 to 3.63 Å"], "largest_move_of_a_sheet_atom_A": 0.46, "cell_moment_muB": {"r²SCAN+rVV10": 0.0, "HSE06+rVV10": 0.0, "rev-vdW-DF2": 0.0, "RPBE": 0.0}, "highest_filled_and_lowest_empty_level_from_the_upper_vacuum_eV": {"r²SCAN+rVV10": [-5.08, -4.76], "HSE06+rVV10": [-5.51, -4.64]}, "energy_of_bending_the_sheet_alone_eV": 3.2}, "path": {"about": "From above to below, in r²SCAN+rVV10, without the finer mesh. Energies count from the landing from above, and the images' include the smearing's entropy.", "steps": [{"minimum_eV": 0.0, "height_A": 1.8, "nearest_neighbours_A": {"W": [2.47, 2.47, 2.47]}}, {"hop": "climbed", "top_eV": 2.67, "images_height_A": [1.8, 1.33, 0.69, 0.0, -0.68, -1.32, -1.8], "images_eV": [0.0, 1.2, 2.67, 2.5, 2.67, 1.21, 0.0], "images_cell_moment_muB": [0, 0, 0, 0, 0, 0, 0], "its_dips_relaxed": [{"minimum_eV": 2.5, "height_A": 0.01, "nearest_neighbours_A": {"W": [2.15, 2.15, 2.15]}}]}, {"minimum_eV": 0.0, "height_A": -1.8, "nearest_neighbours_A": {"W": [2.47, 2.47, 2.47]}}], "crosses_this_far_from_the_axis_A": 0.0}, "structures": {"about": "Cartesian positions in Å, from r²SCAN+rVV10, of the guest and of 24 of the sheet's atoms about its way.", "cell": [[14.265, 8.236, 0.0], [-14.265, 8.236, 0.0], [0.0, 0.0, 17.0]], "empty": ["W 3.12 -1.80 0.00", "W 1.42 0.82 0.00", "S 3.05 0.02 1.56", "S 3.05 0.02 -1.56", "W 4.71 0.92 0.00", "W -1.42 0.82 0.00", "W -3.15 3.62 0.00", "S -1.54 2.64 1.56", "S -1.54 2.64 -1.56", "W 0.00 3.60 0.00", "S 1.54 2.64 1.56", "S 1.54 2.64 -1.56", "W 3.15 3.62 0.00", "W -1.56 -4.54 0.00", "W -3.12 -1.80 0.00", "S -1.51 -2.65 1.56", "S -1.51 -2.65 -1.56", "W 1.56 -4.54 0.00", "W 0.00 -1.64 0.00", "S 1.51 -2.65 1.56", "S 1.51 -2.65 -1.56", "W -4.71 0.92 0.00", "S -3.05 0.02 1.56", "S -3.05 0.02 -1.56"], "landing_from_above": ["Ni 0.00 0.00 1.81", "W 3.13 -1.81 0.01", "W 1.47 0.85 0.01", "S 3.08 0.01 1.57", "S 3.08 0.00 -1.56", "W 4.72 0.91 0.00", "W -1.47 0.85 0.01", "W -3.15 3.63 0.00", "S -1.55 2.66 1.57", "S -1.54 2.66 -1.56", "W 0.00 3.61 0.01", "S 1.55 2.66 1.57", "S 1.54 2.66 -1.56", "W 3.15 3.63 0.00", "W -1.57 -4.54 0.00", "W -3.13 -1.81 0.01", "S -1.53 -2.68 1.57", "S -1.54 -2.67 -1.56", "W 1.57 -4.54 0.00", "W 0.00 -1.70 0.01", "S 1.53 -2.68 1.57", "S 1.54 -2.67 -1.56", "W -4.72 0.91 0.00", "S -3.08 0.01 1.57", "S -3.08 0.00 -1.56"], "top_of_the_path": ["Ni 0.00 0.00 -0.71", "W 3.12 -1.80 -0.03", "W 1.82 1.05 -0.05", "S 3.18 0.00 1.57", "S 3.23 0.02 -1.62", "W 4.81 0.91 0.00", "W -1.82 1.05 -0.05", "W -3.19 3.70 0.00", "S -1.59 2.75 1.57", "S -1.64 2.79 -1.62", "W 0.00 3.60 -0.03", "S 1.59 2.75 1.57", "S 1.64 2.79 -1.62", "W 3.19 3.70 0.00", "W -1.61 -4.62 0.00", "W -3.12 -1.80 -0.03", "S -1.58 -2.75 1.57", "S -1.60 -2.81 -1.62", "W 1.61 -4.62 0.00", "W 0.00 -2.10 -0.05", "S 1.59 -2.75 1.57", "S 1.60 -2.81 -1.62", "W -4.81 0.91 0.00", "S -3.18 0.00 1.57", "S -3.23 0.02 -1.62"]}, "run_times": ["relaxation with r²SCAN+rVV10 in our DFT code (3 atoms): 5 s on 8 vCPUs (AMD EPYC).", "starting structures, relaxed by the learned potential PET-MAD-S 1.6 (79 atoms): 45 s on 4 vCPUs (AMD EPYC).", "r²SCAN+rVV10 relaxations in our DFT code, with searches for lower electronic states, 18 runs (79 to 80 atoms): 65 to 427 s each on 16 vCPUs (AMD EPYC).", "a search for resting places and paths, by the learned potential PET-MAD-S 1.6 (80 atoms): 1,656 s on 8 vCPUs (AMD EPYC).", "r²SCAN+rVV10 climbing elastic band in our DFT code, with a search for lower electronic states at its top (80 atoms): 539 s on 16 vCPUs (AMD EPYC).", "single points in our DFT code, with searches for lower electronic states, by r²SCAN+rVV10, rev-vdW-DF2, RPBE, 4 runs (1 to 80 atoms): 107 to 2,370 s each on 16 vCPUs (AMD EPYC).", "HSE06+rVV10 single point in our DFT code, started from r²SCAN+rVV10's, with searches for lower electronic states, 4 runs (1 to 80 atoms): 30 to 182 s each on one H200.", "single points in our DFT code, with searches for lower electronic states, by r²SCAN+rVV10 (79 atoms): 265 s on 16 vCPUs (AMD EPYC).", "r²SCAN+rVV10 relaxation of the solid metal in our DFT code (1 atoms): 8 s on 8 vCPUs (AMD EPYC)."]}